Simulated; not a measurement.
{"formula": "Ba2CuGa5", "space_group": "Cmcm", "property": "electric field gradients and quadrupole couplings", "method": {"name": "r²SCAN", "program": "dft", "known_error": "In our tests on 74 crystals, 83 quadrupole couplings of various elements lay typically 10% from the measured ones, and within 25% four times in five, though small ones can be far off."}, "notes": ["The gradients are for atoms at rest. Vzz is the tensor's principal value of largest size. A coupling is the size of eQVzz/h, for the isotope's tabulated quadrupole moment Q (Stone, IAEA, INDC(NDS)-0833, 2021). A site's number counts its element's sites in the structure's order."], "caution": "The crystal's structure or ground state is in some doubt; see the notes after the results.", "structure": {"cell": {"a": 4.375, "b": 19.974, "c": 9.136}, "sites": [["Ba", "4a", 0, 0, 0], ["Ba", "4c", 0, 0.2162, 0.25], ["Cu", "4c", 0, 0.5717, 0.25], ["Ga", "4c", 0, 0.4264, 0.25], ["Ga", "8f", 0, 0.1634, 0.6137], ["Ga", "8f", 0, 0.3687, 0.5125]], "relaxed_in": "r²SCAN", "starting_structure": "a calculated one from the Alexandria database"}, "values": {"sites": {"Ba1": {"Vzz_1e21_V_per_m2": 10.7, "asymmetry": 0.05, "isotope": "137Ba", "quadrupole_coupling_size_MHz": 61.1, "highest_NQR_line_MHz": 30.6}, "Ba2": {"Vzz_1e21_V_per_m2": 2.18, "asymmetry": 0.27, "isotope": "137Ba", "quadrupole_coupling_size_MHz": 12.5, "highest_NQR_line_MHz": 6.31}, "Cu": {"Vzz_1e21_V_per_m2": 8.26, "asymmetry": 0.58, "Vzz_axis": "along a", "isotope": "63Cu", "quadrupole_coupling_size_MHz": 44.0, "highest_NQR_line_MHz": 23.2}, "Ga1": {"Vzz_1e21_V_per_m2": -8.37, "asymmetry": 0.59, "isotope": "69Ga", "quadrupole_coupling_size_MHz": 34.6, "highest_NQR_line_MHz": 18.3}, "Ga2": {"Vzz_1e21_V_per_m2": 7.82, "asymmetry": 0.34, "isotope": "69Ga", "quadrupole_coupling_size_MHz": 32.3, "highest_NQR_line_MHz": 16.5}, "Ga3": {"Vzz_1e21_V_per_m2": 5.25, "asymmetry": 0.43, "isotope": "69Ga", "quadrupole_coupling_size_MHz": 21.7, "highest_NQR_line_MHz": 11.2}}}, "ground_state": {"method": "r²SCAN", "program": "dft", "energy_above_hull_meV_per_atom": 97, "magnetic_order": "none"}, "notes_on_the_results": {"notes": ["By Löwdin's projections, Cu's d orbitals hold 9.76 electrons, and dxy + dx²−y² − (dxz + dyz)/2 − dz² is −0.05, with z along the axis of Vzz. These counts move charge from anions to cations, so they compare only between sites with like neighbours, and to about 0.03 electron. A positive imbalance makes Vzz more positive, but uneven p orbitals, which aren't counted, often outweigh it.", "At Ba1, Ba2, Ga1, Ga2 and Ga3, a coarser mesh of k-points may change the gradient by up to a quarter, or by 0.04 × 10²¹ V/m² where it is small.", "The remaining notes are on the crystal's structure and ground state.", "The crystal's relaxation moved far from the starting structure."]}, "run_times": {"this_property": ["r²SCAN single point with electric field gradients, 2 runs (16 atoms): 23 s (600 k-points) and 31 s (240 k-points) on 16 vCPUs.", "r²SCAN single point (16 atoms, 240 k-points): 46 s on 16 vCPUs (Intel Xeon).", "Together these used 27 vCPU-minutes."]}}